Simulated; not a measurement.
{"property": "formation energy and charge levels of a defect in a 2D semiconductor or insulator", "host": "monolayer ZrNCl (β)", "formula": "ZrNCl", "defect": "an adatom of Zr", "symbol": "Zr_ad", "series": ["Adatoms on monolayer ZrNCl, with what is put in changing", "Monolayers with Zr as an adatom, with the host changing"], "method": "Plane-wave PAW DFT in our DFT code, on a free-standing monolayer that repeats only in its plane, with no symmetry and no vibrations. r²SCAN+rVV10 made 117 rough relaxations in a cell of 72 sites at one k-point, from different sites, remade bonds, random moves and net spins, and from the lowest neutral shapes among 120 relaxations in the learned potential PET-MAD and in another. r²SCAN+rVV10 relaxed the lowest few at each charge in the main cell of 162 sites at Γ, and HSE06, which has no dispersion here, relaxed the lowest few of those, and each charge's shape at the next. r²SCAN+rVV10 also tried HSE06's lowest. rev-vdW-DF2 relaxed only r²SCAN+rVV10's lowest, or failing that HSE06's. Each of these three functionals has its own lattice, which is held. Forces were brought under 0.025 eV/Å. The charges from −2 to +2 were tried. The screened hybrid is a single point on HSE06's structure. It is r²SCAN with a share of exact exchange that follows the sheet's calculated screening, from 16% at short range to 100% at long range. Spin–orbit coupling is only in the values that name it, which are single points with any moment along the normal. Each listed charge's lowest state in the main cell was tested by our DFT code's search for lower electronic states. A charged cell is corrected to a lone defect by our own form of the dielectric-slab correction (after Komsa and others, Phys. Rev. X 4, 031044), with r²SCAN+rVV10's static polarisabilities and the far atoms' potentials.", "lab_check_and_known_error": "This kind missed its lab check for levels, sites and ionisation energies, and passed it for the type of doping. The levels were measured by tunnelling in Mo and W dichalcogenides on substrates, while these sheets are free, and are themselves uncertain by 0.1 to 0.35 eV. With spin–orbit shifts added, HSE06's one-electron levels missed 21 measured depths by 0.30 eV on average (14% of the gap, against a mark of 10%), mostly by being shallower, and ordered 87% of clearly different pairs rightly. Its charge transition levels missed 12 by 0.29 eV (15%), the screened hybrid's by 0.27 (14%), and both ordered only 55% rightly. HSE06 had the measured type of doping in 24 of 26 cases, and the site, shape or spin in 10 of 14, some of them measured on thicker crystals, and two hosts' ionisation energies missed by 3% on average. Before doubtful measurements were set aside those were 25 of 29, 10 of 15 and, for three hosts, 6%. No formation energy was checked against a measurement. In r²SCAN+rVV10, and mostly in Mo and W dichalcogenides, a cell about twice as large moved formation energies and levels by 0.02 eV on average (under 1% of the mean energy or gap), though a shallow carrier's can move by 0.2. In that functional VASP repeated 49 formation energies to 0.02 eV on average (0.7% of their mean size), and 99 levels to under 0.01 eV (0.3% of the gap). In 59 cases from across this kind, a search with three times the starts found an HSE06 state that was over 0.1 eV lower (4% of a typical gap) at 10 of 195 charges, by up to 0.85 eV, though at none in a Mo or W dichalcogenide.", "definitions": "A defect counts as named while its guests stay near their sites and no other atom leaves its own by most of a bond. Other defects of the same atoms, such as swaps, weren't searched in full. Charge transition levels are thermodynamic, between the lowest shapes and spins found at each charge, and include the weakly screened energy of charging a sheet in vacuum. Of the band gaps, only the screened hybrid's and G₀W₀'s have that energy too, so a level just beyond another method's edge (a negative depth) can be inside a free sheet's gap. The screened hybrid's depths can be a few tenths of an eV too large, as its gap is mostly wider than G₀W₀'s and lacks spin–orbit coupling. A substrate or a dielectric would narrow the gap, and make donors and acceptors shallower. A carrier spreads over the cell if its mean weight on the outer half of the atoms is over 60% of that on all. A charge that is only such a carrier isn't counted, and a method that doesn't hold a charge has no value for its levels. A defect that is positive at mid-gap acts as a donor, and one that is negative as an acceptor, while a neutral one may still be a deep trap. There two charges are given where a level lies within 0.1 eV, and a neutral defect's spread carrier counts as given up. The screening length is 2π times the in-plane polarisability. One-electron levels are Kohn–Sham eigenvalues above that method's valence band, aligned by the far atoms with no charge correction. They're among the ten bands on either side of the last filled one, less those that spread over the cell. Without spin or spin–orbit coupling each holds two electrons. HSE06's solid reservoirs have r²SCAN+rVV10's cells, which are scaled to its own minimum unless they hold layers, chains or molecules. In a limit that is rich in one of the host's elements, the monolayer sets the other's, and no further compound is considered. A method in which the monolayer is unstable against its elements has no such limits. Heights count from the bent sheet, and nearest atoms are in Å from the defect's middle, with z along the normal. Moments are Hirshfeld's. A small v is a vacancy.", "notes": ["In HSE06 and r²SCAN+rVV10 neutral Zr_ad is metastable, since the same atoms are lower as another defect, which is described at the end. No barrier between them was calculated, and no other neutral value is of that form.", "Zr_ad(+1) is counted, in r²SCAN+rVV10 and the runs that start from it, with another shape. There: One Zr lies 0.57 Å beyond the sheet's outer plane of atoms, in line with a site of N along the normal, with 1 N at 2.24 Å, 3 Cl at 2.46 Å and 3 Zr at 3.21 and 3.24 (×2) Å. Of the host's atoms, these have drawn apart: Cl–Zr from 2.75 to 3.21 Å (×2), Cl–Zr from 2.75 to 3.24 Å, Cl–Zr from 2.75 to 3.25 Å, Cl–Zr from 2.75 to 3.26 Å and Cl–Zr from 2.75 to 3.27 Å, among others.", "Zr_ad(+1) ended with another shape in rev-vdW-DF2 than it started with.", "Zr_ad(0) has another spin within 0.05 eV in HSE06, so its spin is undecided.", "At the charge 0 the atoms ended as another defect than HSE06's, or didn't settle, in rev-vdW-DF2, so those values are left out.", "At the charge -1, r²SCAN+rVV10 didn't hold a further electron at the defect.", "At the charge -2, r²SCAN+rVV10 didn't hold a further electron at the defect.", "The charge +3 wasn't tried, and may be stable too."], "host_values": {"lattice_constants_Å": {"HSE06": [3.604], "r²SCAN+rVV10": [3.604], "rev-vdW-DF2": [3.609]}, "bonds_in_HSE06_Å": {"Zr–N": [2.13, 2.15], "Zr–Cl": [2.75]}, "band_gap_eV": {"HSE06": 2.89, "screened hybrid": 3.88, "r²SCAN+rVV10": 2.19, "rev-vdW-DF2": 1.91, "r²SCAN+rVV10 with spin–orbit coupling": 2.19, "G₀W₀ from r²SCAN, on HSE06's structure": 3.54}, "valence_band_from_the_vacuum_eV": {"HSE06": -7.43, "screened hybrid": -7.97, "r²SCAN+rVV10": -6.95, "rev-vdW-DF2": -6.88, "r²SCAN+rVV10 with spin–orbit coupling": -6.95}, "static_screening_length_in_r²SCAN+rVV10_Å": 63.2, "carriers_trapped_by_the_perfect_sheet": {"about": "In the same cells and methods, the sheet with no defect was searched for a pair of holes or of electrons that traps itself, from joined atoms and broken bonds, and in HSE06 for a single carrier, from a few distortions. A positive depth means that they are lower trapped than in the band, and a negative one that the state is metastable. No barrier to trapping was calculated, and none of this was checked against a measurement.", "states": [{"carriers": "two holes", "structure_in_HSE06": "Of the host's atoms, these have drawn together: N–N from 2.69 to 1.55 Å.", "transition": "(+2/0)", "above_the_valence_band_eV": {"HSE06": -0.13, "screened hybrid": 0.3, "r²SCAN+rVV10": -0.67}}]}, "formation_energy_eV_per_formula_unit": {"HSE06": -5.98, "r²SCAN+rVV10": -6.49, "rev-vdW-DF2": -5.94}}, "formation_energy_when_neutral_eV": {"caution": "Some of these results are doubtful; see the notes after them.", "from hcp Zr": {"HSE06": 3.06, "r²SCAN+rVV10": 2.9}, "notes_on_the_results": {"caution": ["A carrier spreads over the cell, so this value depends on the cell's size. In r²SCAN+rVV10 it moves by +0.45 eV from Γ to the zone's boundary. At the charge 0 the same atoms were 0.3 eV lower as another defect, in HSE06, which isn't counted."]}}, "energy_released_as_the_free_neutral_atom_joins_the_sheet_eV": {"HSE06": 2.64, "r²SCAN+rVV10": 3.06}, "charge_with_the_Fermi_level_at_mid_gap": {"HSE06": "+2", "screened hybrid": "+2", "r²SCAN+rVV10": "+2"}, "charges_stable_within_the_gap": {"HSE06": [2, 1, 0], "screened hybrid": [2, 1, 0]}, "charge_transition_levels": [{"transition": "(+2/+1)", "caution": "Some of these results are doubtful; see the notes after them.", "from_the_vacuum_eV": {"HSE06": -5.57, "screened hybrid": -5.55, "r²SCAN+rVV10": -5.66, "rev-vdW-DF2": -5.96, "r²SCAN+rVV10 with spin–orbit coupling": -5.66}, "above_the_valence_band_eV": {"HSE06": 1.86, "screened hybrid": 2.42, "r²SCAN+rVV10": 1.29, "rev-vdW-DF2": 0.92, "r²SCAN+rVV10 with spin–orbit coupling": 1.29}, "below_the_conduction_band_eV": {"HSE06": 1.03, "screened hybrid": 1.46, "r²SCAN+rVV10": 0.9, "rev-vdW-DF2": 0.99, "r²SCAN+rVV10 with spin–orbit coupling": 0.9}, "notes_on_the_results": {"caution": ["The defect overlaps its images, so this value depends on the cell's size. In r²SCAN+rVV10 it moves by +0.17 eV from Γ to the zone's boundary. In r²SCAN+rVV10 and r²SCAN+rVV10 with spin–orbit coupling a carrier spreads over the cell, unlike in HSE06. At the charge +1, r²SCAN+rVV10 has another shape or spin than HSE06, and rev-vdW-DF2 starts from that. At the charge +1 the same atoms were 0.2 eV lower as another defect, in HSE06, which isn't counted."]}}, {"transition": "(+1/0)", "caution": "Some of these results are doubtful; see the notes after them.", "from_the_vacuum_eV": {"HSE06": -4.92, "screened hybrid": -4.86, "r²SCAN+rVV10": -5.14, "r²SCAN+rVV10 with spin–orbit coupling": -5.14}, "above_the_valence_band_eV": {"HSE06": 2.51, "screened hybrid": 3.11, "r²SCAN+rVV10": 1.81, "r²SCAN+rVV10 with spin–orbit coupling": 1.8}, "below_the_conduction_band_eV": {"HSE06": 0.38, "screened hybrid": 0.77, "r²SCAN+rVV10": 0.38, "r²SCAN+rVV10 with spin–orbit coupling": 0.39}, "notes_on_the_results": {"caution": ["A carrier spreads over the cell, so this is a shallow, band-like level whose depth is mostly set by the cell's size, above all in the screened hybrid. In r²SCAN+rVV10 it moves by +0.28 eV from Γ to the zone's boundary. At the charge +1, r²SCAN+rVV10 has another shape or spin than HSE06, and rev-vdW-DF2 starts from that. At the charge +1 the same atoms were 0.2 eV lower as another defect, in HSE06, which isn't counted. At the charge 0 the same atoms were 0.3 eV lower as another defect, in HSE06, which isn't counted."]}}], "agreement_of_the_methods": "HSE06 and r²SCAN+rVV10 agree on the sign of the formation energy from the elements, and span 0.16 eV, or 5% of the largest. HSE06, screened hybrid and r²SCAN+rVV10 agree on its charge at mid-gap. From the vacuum, the 4 functionals' (+2/+1) levels span 0.41 eV, or 14% of HSE06's gap. From the vacuum, the 3 functionals' (+1/0) levels span 0.28 eV, or 10% of HSE06's gap.", "states": [{"charge": 2, "method": "HSE06", "net_spin_μB": 2, "structure": "One Zr lies 0.61 Å beyond the sheet's outer plane of atoms, in line with a site of N along the normal, with 1 N at 2.25 Å, 3 Cl at 2.46 Å and 3 Zr at 3.25 Å. Of the host's atoms, these have drawn apart: Cl–Zr from 2.75 to 3.24 Å (×6) and N–Zr from 2.15 to 2.99 Å.", "largest_moments_μB": ["Zr 1.15", "Zr 0.14", "Zr 0.14", "Zr 0.14", "Cl 0.08", "Cl 0.08", "Cl 0.08"], "Bader_charges_e": ["Zr +1.71"], "one_electron_levels_in_the_gap_eV": {"HSE06": ["1.45 (×2): up, filled, 70% on Zr, 17% on Cl, 12% on N"], "r²SCAN+rVV10 with spin–orbit coupling": ["1.17 (×2): filled"]}, "charge_correction_eV": 3.83, "nearest_atoms": ["Zr 0.00 0.00 3.80", "N 0.00 0.00 1.54", "Cl 2.12 1.23 3.62", "Cl 0.00 -2.45 3.62", "Cl -2.12 1.22 3.62", "Zr 1.85 -1.07 1.35", "Zr 0.00 2.14 1.35", "Zr -1.86 -1.07 1.35", "Cl 3.58 -2.07 3.15", "Cl -3.59 -2.07 3.15", "Cl 0.00 4.14 3.15"], "next_states_found": [{"higher_by_eV": {"HSE06": 0.15}, "net_spin_μB": 0, "structure": "One Zr lies 0.57 Å beyond the sheet's outer plane of atoms, with 1 N at 2.16 Å, 3 Cl at 2.40 (×2) and 2.52 Å and 3 Zr at 3.00 and 3.38 (×2) Å. Of the host's atoms, these have drawn apart: Cl–Zr from 2.75 to 3.36 Å, Cl–Zr from 2.75 to 3.37 Å, Cl–Zr from 2.75 to 3.51 Å (×2) and N–Zr from 2.15 to 3.12 Å."}]}, {"charge": 1, "method": "HSE06", "net_spin_μB": 1, "structure": "One Zr lies 0.38 Å beyond the sheet's outer plane of atoms, in line with a site of N along the normal, with 1 N at 2.28 Å, 3 Cl at 2.45 (×2) and 2.50 Å and 3 Zr at 3.00 and 3.17 (×2) Å. Of the host's atoms, these have drawn apart: Cl–Zr from 2.75 to 3.26 Å (×2), Cl–Zr from 2.75 to 3.33 Å and Cl–Zr from 2.75 to 3.34 Å.", "largest_moments_μB": ["Zr 0.52", "Zr 0.14", "Zr 0.14"], "Bader_charges_e": ["Zr +1.51"], "one_electron_levels_in_the_gap_eV": {"HSE06": ["1.81: up, filled, 68% on Zr, 19% on Cl, 13% on N", "1.90: up, filled, 74% on Zr, 14% on N, 12% on Cl", "2.11: down, filled, 73% on Zr, 15% on N, 12% on Cl"], "r²SCAN+rVV10 with spin–orbit coupling": ["1.13: filled", "1.19: filled"]}, "charge_correction_eV": 1.01, "nearest_atoms": ["Zr 0.00 0.00 3.58", "N -0.15 0.09 1.31", "Cl -0.23 -2.44 3.63", "Cl 1.99 1.42 3.63", "Cl -2.16 1.25 3.41", "Zr 1.74 -1.00 1.36", "Zr -2.05 -0.96 1.36", "Zr -0.20 2.26 1.36", "Cl 3.43 -1.98 3.17"], "next_states_found": [{"higher_by_eV": {"HSE06": 0.08}, "net_spin_μB": 1, "structure": "One Zr lies 0.57 Å beyond the sheet's outer plane of atoms, in line with a site of N along the normal, with 1 N at 2.25 Å, 3 Cl at 2.45 Å and 3 Zr at 3.22 and 3.25 (×2) Å. Of the host's atoms, these have drawn apart: Cl–Zr from 2.75 to 3.22 Å (×2), Cl–Zr from 2.75 to 3.26 Å, Cl–Zr from 2.75 to 3.27 Å (×2), Cl–Zr from 2.75 to 3.28 Å and N–Zr from 2.15 to 2.92 Å."}, {"higher_by_eV": {"HSE06": 0.1}, "net_spin_μB": 3, "structure": "One Zr lies 0.59 Å beyond the sheet's outer plane of atoms, in line with a site of N along the normal, with 1 N at 2.25 Å, 3 Cl at 2.45 Å and 3 Zr at 3.24 Å. Of the host's atoms, these have drawn apart: Cl–Zr from 2.75 to 3.27 Å (×6) and N–Zr from 2.15 to 2.95 Å."}]}, {"charge": 0, "method": "HSE06", "net_spin_μB": 2, "structure": "One Zr lies 0.55 Å beyond the sheet's outer plane of atoms, in line with a site of N along the normal, with 1 N at 2.25 Å, 3 Cl at 2.45 Å and 3 Zr at 3.21 and 3.24 (×2) Å. Of the host's atoms, these have drawn apart: Cl–Zr from 2.75 to 3.24 Å (×2), Cl–Zr from 2.75 to 3.30 Å (×2), Cl–Zr from 2.75 to 3.31 Å (×2) and N–Zr from 2.15 to 2.88 Å.", "largest_moments_μB": ["Zr 1.13", "Zr 0.14", "Zr 0.13", "Zr 0.13", "Cl 0.08", "Cl 0.07", "Cl 0.07"], "Bader_charges_e": ["Zr +1.67"], "electrons_spread_over_the_cell": 2, "one_electron_levels_in_the_gap_eV": {"HSE06": ["1.35: up, filled, 70% on Zr, 17% on Cl, 13% on N", "1.42: up, filled, 70% on Zr, 17% on Cl, 13% on N"], "r²SCAN+rVV10 with spin–orbit coupling": ["1.08: filled", "1.16: filled"]}, "nearest_atoms": ["Zr 0.00 0.00 3.74", "N -0.01 0.00 1.49", "Cl 2.10 1.25 3.67", "Cl -0.03 -2.44 3.67", "Cl -2.13 1.22 3.62", "Zr 1.84 -1.07 1.33", "Zr -0.04 2.16 1.32", "Zr -1.89 -1.05 1.32", "Cl 3.55 -2.06 3.16", "Cl -0.04 4.15 3.15", "Cl -3.62 -2.05 3.15"], "next_states_found": [{"higher_by_eV": {"HSE06": 0.04}, "net_spin_μB": 0, "structure": "One Zr lies 0.30 Å beyond the sheet's outer plane of atoms, in line with a site of N along the normal, with 1 N at 2.21 Å, 3 Cl at 2.47 Å and 3 Zr at 3.06 Å."}]}], "lowest_neutral_shapes_of_the_search": [{"method": "r²SCAN+rVV10, roughly, in the small cell", "above_the_lowest_eV": 0.0, "net_spin_μB": 0, "structure": "One Zr lies 0.30 Å beyond the sheet's outer plane of atoms, in line with a site of N along the normal, with 1 N at 2.22 Å, 3 Cl at 2.48 Å and 3 Zr at 3.04 (×2) and 3.06 Å. Of the host's atoms, these have drawn apart: Cl–Zr from 2.75 to 3.21 Å."}, {"method": "r²SCAN+rVV10, roughly, in the small cell", "above_the_lowest_eV": 0.24, "net_spin_μB": 2, "structure": "One Zr lies 0.36 Å beyond the sheet's outer plane of atoms, in line with a site of N along the normal, with 1 N at 2.28 Å, 3 Cl at 2.43, 2.47 and 2.52 Å and 3 Zr at 2.98, 3.13 and 3.23 Å. Of the host's atoms, these have drawn apart: Cl–Zr from 2.75 to 3.28 Å and Cl–Zr from 2.75 to 3.45 Å (×2)."}, {"method": "r²SCAN+rVV10, roughly, in the small cell", "above_the_lowest_eV": 0.72, "net_spin_μB": 0, "structure": "One Zr lies 0.39 Å beyond the sheet's outer plane of atoms, in a hollow, with 1 N at 2.24 Å, 4 Cl at 2.44 (×2) and 2.63 (×2) Å and 3 Zr at 2.83, 3.33 and 3.35 Å. Of the host's atoms, these have drawn apart: Cl–Zr from 2.75 to 3.59 Å, Cl–Zr from 2.75 to 3.62 Å, Cl–Zr from 2.75 to 3.72 Å, Cl–Zr from 2.75 to 3.74 Å and N–Zr from 2.17 to 2.63 Å."}, {"method": "r²SCAN+rVV10, roughly, in the small cell", "above_the_lowest_eV": 0.95, "net_spin_μB": 2, "structure": "One Zr lies 1.14 Å beyond the sheet's outer plane of atoms, in line with a site of Zr along the normal, with 3 Cl at 2.54 (×2) and 2.55 Å and 1 Zr at 3.03 Å. Of the host's atoms, these have drawn apart: Cl–Zr from 2.75 to 3.21 Å and Cl–Zr from 2.75 to 3.26 Å."}], "the_same_neutral_atoms_as_another_defect": {"lower_by_eV": {"HSE06": 0.29, "r²SCAN+rVV10": 0.03}, "method": "HSE06", "net_spin_μB": 0, "structure": "One Cl lies 2.08 Å outwards and 0.24 Å sideways from a site of Cl, with 1 Zr at 2.34 Å. From it, that site's other neighbours are 3 Zr at 4.29 and 4.49 (×2) Å and 3 N at 4.67 and 4.79 (×2) Å. One Zr lies 0.43 Å beyond the sheet's outer plane of atoms, in a hollow, with 3 Cl at 2.34 and 2.55 (×2) Å, 1 N at 2.50 Å and 4 Zr at 2.98 (×2), 3.56 and 4.17 Å."}, "run_times": ["r²SCAN+rVV10 single point in our DFT code (72 atoms): 18 s on 4 vCPUs (AMD EPYC).", "r²SCAN+rVV10 rough relaxations of the search, up to eight in turn, in our DFT code, 22 runs (73 atoms): 100 to 7,314 s each on 4 vCPUs (AMD EPYC, Intel Xeon).", "relaxations with a learned potential, and not DFT (73 atoms): 15 s on one shared H100.", "relaxations with the learned potential PET-MAD, and not DFT (73 atoms): 267 s on 16 vCPUs (Intel Xeon).", "r²SCAN+rVV10 single point in our DFT code, 5 runs (162 to 163 atoms): 46 to 211 s each on 16 vCPUs (AMD EPYC, AMD EPYC 9755).", "r²SCAN+rVV10 relaxation in our DFT code, 13 runs (163 atoms): 173 to 938 s each on 16 vCPUs (AMD EPYC, AMD EPYC 9755, Intel Xeon, Intel Xeon 6975P-C).", "HSE06 single point in our DFT code (162 atoms): 19 s on one H200.", "HSE06 relaxation in our DFT code, 12 runs (163 atoms): 15 to 76 s each on one H100.", "r²SCAN+rVV10 search for a lower electronic state in our DFT code, 7 runs (163 atoms): 470 to 1,923 s each on 16 vCPUs (AMD EPYC 9755, Intel Xeon).", "HSE06 search for a lower electronic state in our DFT code, 7 runs (163 atoms): 46 to 115 s each on one H100.", "screened hybrid single point in our DFT code (162 atoms): 34 s on one H200.", "screened hybrid single point with a search for a lower electronic state in our DFT code, 3 runs (163 atoms): 143 to 166 s each on one H100.", "rev-vdW-DF2 single point in our DFT code (162 atoms): 36 s on 16 vCPUs (AMD EPYC).", "rev-vdW-DF2 relaxation with a search for a lower electronic state in our DFT code, 3 runs (163 atoms): 431 to 1,231 s each on 16 vCPUs (AMD EPYC 9755).", "r²SCAN+rVV10 spin–orbit single point in our DFT code (162 atoms): 17 s on one H200.", "r²SCAN+rVV10 spin–orbit single point with a search for a lower electronic state in our DFT code, 3 runs (163 atoms): 44 to 74 s each on one H100."]}